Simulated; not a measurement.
{"formula": "Sr3PdAg2", "space_group": "Pnma", "property": "electric field gradients and quadrupole couplings", "method": {"name": "r²SCAN", "program": "our DFT code", "known_error": "In our tests on 74 crystals, 83 quadrupole couplings of various elements lay typically 10% from the measured ones, and within 25% four times in five, though small ones can be far off."}, "notes": ["The gradients are for atoms at rest. Vzz is the tensor's principal value of largest size. A coupling is the size of eQVzz/h, for the isotope's tabulated quadrupole moment Q (Stone, IAEA, INDC(NDS)-0833, 2021). A site's number counts its element's sites in the structure's order.", "The gradient at Pd is what is left of large parts that cancel. In our repeats of gradients over 0.3 × 10²¹ V/m² that passed our other checks, our DFT code's and VASP's sizes differed by over a quarter at 3 of 36 sites of Pd and 12 of 55 of Pt."], "structure": {"cell": {"a": 12.888, "b": 4.544, "c": 12.69}, "sites": [["Sr", "4c", 0.051, 0.25, 0.1296], ["Sr", "4c", 0.2257, 0.25, 0.8016], ["Sr", "4c", 0.3852, 0.25, 0.0542], ["Pd", "4c", 0.1237, 0.25, 0.3748], ["Ag", "4c", 0.303, 0.25, 0.4975], ["Ag", "4c", 0.485, 0.25, 0.8113]], "relaxed_in": "r²SCAN", "starting_structure": "a calculated one from the Alexandria database"}, "values": {"sites": {"Sr1": {"Vzz_1e21_V_per_m2": -2.68, "asymmetry": 0.41, "isotope": "87Sr", "quadrupole_coupling_size_MHz": 19.8, "highest_NQR_line_MHz": 3.25}, "Sr2": {"Vzz_1e21_V_per_m2": 3.48, "asymmetry": 0.7, "isotope": "87Sr", "quadrupole_coupling_size_MHz": 25.7, "highest_NQR_line_MHz": 4.1}, "Sr3": {"Vzz_1e21_V_per_m2": 4.19, "asymmetry": 0.17, "isotope": "87Sr", "quadrupole_coupling_size_MHz": 30.9, "highest_NQR_line_MHz": 5.14}, "Pd": {"Vzz_1e21_V_per_m2": 6.33, "asymmetry": 0.4, "Vzz_axis": "at 88° to its shortest bond (to Ag)", "isotope": "105Pd", "quadrupole_coupling_size_MHz": 101, "highest_NQR_line_MHz": 29.4}, "Ag1": {"Vzz_1e21_V_per_m2": -7.27, "asymmetry": 0.6}, "Ag2": {"Vzz_1e21_V_per_m2": 8.53, "asymmetry": 0.49}}}, "ground_state": {"method": "r²SCAN", "program": "our DFT code", "energy_above_hull_meV_per_atom": 20, "magnetic_order": "none"}, "notes_on_the_results": {"notes": ["By Löwdin's projections, Pd's d orbitals hold 9.50 electrons, and dxy + dx²−y² − (dxz + dyz)/2 − dz² is 0.00, with z along the axis of Vzz. These counts move charge from anions to cations, so they compare only between sites with like neighbours, and to about 0.03 electron. A positive imbalance makes Vzz more positive, but uneven p orbitals, which aren't counted, often outweigh it.", "At Sr1, Sr2, Sr3, Ag1 and Ag2, a coarser mesh of k-points may change the gradient by up to a quarter, or by 0.04 × 10²¹ V/m² where it is small."]}, "run_times": {"this_property": ["Our DFT code, r²SCAN single point with electric field gradients, 2 runs (24 atoms): 43 s (126 k-points) and 67 s (264 k-points) on 16 vCPUs (Intel Xeon).", "Our DFT code, r²SCAN single point (24 atoms, 126 k-points): 78 s on 16 vCPUs (Intel Xeon).", "Together these used 50 vCPU-minutes."]}}